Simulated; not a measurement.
{"title": "A matched pair for the selective deposition of TiO₂: TiCl₄, with BuSH as the inhibitor, on Ru(0001) and on TiO₂", "precursor": "TiCl₄ [titanium tetrachloride]", "inhibitor": "BuSH [butanethiol]", "co-reactant": "H₂O [water]", "series": ["Selective deposition: each precursor, after BuSH [butanethiol], on two surfaces. The first is bare Ru(0001), and the second is amorphous TiO₂ with 4.1 OH per nm²", "Selective deposition: TiCl₄ [titanium tetrachloride], after each inhibitor, on two surfaces. The first is bare Ru(0001), and the second is amorphous TiO₂ with 4.1 OH per nm²"], "method": "Plane-wave PAW DFT, on periodic slabs. Learned potentials quenched any glass and proposed the poses and paths, and r²SCAN+rVV10 refined the lowest, so it gives the structures, bond lengths and charges. The other functionals' energies are single points on those structures, with hybrids only where the slab has a gap. A lower pose or path may exist, and only a few sorts of first reaction were searched. On a layer those were up to three sorts at what is left of the surface, and one attack on the inhibitor.", "known_errors": "Such calculations failed our test of whether they predict a measured selectivity. A kinetic rule, which we fixed beforehand, turned their energies into a call of growth on one surface, on the other, or with no selectivity. It was right for 22 of 50 published cases (44%), where always saying “no selectivity” is right for 25. Of the 25 selective cases it got 6 and had 3 backwards, and it called 9 of the other 25 selective. Where all the functionals agreed it was right for 19 of 38. On 24 further cases it got 11, as does that same guess. This tests the slabs, the energies and that rule together, and says nothing of any one energy's accuracy. The simpler comparisons of rates that are given here weren't tested themselves, and neither they nor the methods' agreement should be read as a forecast of whether or where a film grows. Each surface is one small, ideal patch, which is taken to stay as it is. A rate is that of the most reactive site that was found, however scarce, so a face with few such sites can seem as reactive as one with many. Steps, grain boundaries, dirt, later reactions, the precursor's decomposition in the gas and the growth of nuclei are left out, so a ratio of first steps' rates isn't a film's selectivity. This method's transition states missed our check against measurements: r²SCAN+rVV10 put 18 of 19, mostly of small molecules on silicon and metals, lower against the gas than experiments do, and was off by 0.38 eV on average (76% of their mean size, or 3.7 decades in a rate at 250 °C), and rev-vdW-DF2 by 0.30 eV (59%). A second check judged r²SCAN+rVV10's mean errors by pass marks that we fixed beforehand. Its measurements are mostly of small molecules, and its desorptions mostly of weakly bound ones, near 200 K. The 55 free-energy barriers to desorption from metals were 22% off, mostly too high, which passes, but is no better than guessing one value for all (rev-vdW-DF2 was 30% off, mostly too low, and misses). Without Au and Ag r²SCAN+rVV10's error is 32%, which would miss. The 31 on bare oxides and graphite were 18% off, which passes (rev-vdW-DF2 was 29% off, and misses). The 20 prefactors of desorption were 1.5 decades off, mostly too high, which only just passes, but is no better than guessing one value for all. The 16 free-energy barriers to a first reaction on metals were 26% off, mostly too low, which misses (rev-vdW-DF2 was 26% off, mostly too low, and misses). The 14 free-energy barriers to a layer's decomposition on metals were 51% off, mostly too high, which misses, and is no better than guessing one value for all (rev-vdW-DF2 was 50% off, and misses). The worst was four times too high, in a perfect layer that left its fragments no free site, and 3 more layers gave no value. The 10 chances that a precursor reacts at a collision were 4.2 decades off, too high in 8, which misses, and is no better than guessing one value for all (rev-vdW-DF2 was 4.0 decades off, too high in 8, and misses). About half of those references are our estimates from the dose that saturates a face, whereas the calculation is for its best site. The 12 chances that H₂ or CH₄ reacts at a collision with a metal were 1.6 decades off, too high in 12, which passes (rev-vdW-DF2 was 1.0 decades off, too high in 10, and passes). The 43 full layers' densities were 27% off, which misses. On metals the outcome was right for 42 of 43 molecules that react on heating, and 18 of 27 that leave whole, which misses. Another 5 of its slowest cases hadn't ended. No rate was checked for a precursor of Mo, Ru or Hf, on a native oxide, or for any precursor on a layer.", "definitions": "Energies are electronic ones, in eV, with no zero-point term. A binding energy, a top and a reaction energy count from the surface and the molecule apart, and are negative where they lie lower. A reaction's top is its highest saddle, or what stands in for one, and its products may lie higher still. Its barrier is that top above the whole molecule's bound state, as it's given. No barrier was searched between that state and the gas or a path's start, so the desorption barrier is taken as the binding's size. A reaction's values are those of the site where its path was followed, and its product may lie lower at another. A table of the fastest reaction's rates takes each method's own fastest at each temperature. But on a layer each reaction's way in from the gas was followed too, and gives the top where it's the harder step. A layer's loss counts from the intact layer, with any co-reactant apart. It's that of one of the better-held molecules, so a weaker one may go sooner, and the last ones later. A method that has no value for it is given r²SCAN+rVV10's in the fates. Those and the uptakes are a freshly dosed layer's, before any co-reactant. A star marks what is bound to the surface, and ·H a molecule or ligand that has taken up a hydrogen.", "rates": {"about": "Rates are by transition-state theory, from each named method's energies on r²SCAN+rVV10's structures, with a value for each temperature. The spread is the range of the methods' logarithms. rev-vdW-DF2 and optB88-vdW are close kin, so their agreement shows little. Gases are ideal, with their translation, rigid rotation, symmetry number and spin. Calculated vibrations are r²SCAN+rVV10's harmonic ones, of the whole molecule and of the surface's light atoms that it engages. A small imaginary one counts as real, and any under 50 cm⁻¹ is raised to that. Vibrations from the clean face are r²SCAN+rVV10's harmonic ones for the same sort of state without the inhibitor, so they leave out any entropy that crowding takes. Estimated vibrations come from a rule of ours, which turns a gas's rigid motions into soft vibrations and is fitted to calculated ones, so their prefactors are only typical ones. On 919 calculated states, most of them outside that fit, it misses the free energy's thermal part by 12% on average (about 13-fold in a rate at 280 °C), and by far more with bulky ligands, so it's shifted to match a like calculated state where there is one. Every site is taken to cover 0.2 nm², to match the calculated one, to ignore its neighbours and to trap each molecule that strikes it while it's empty. Desorption follows from that by detailed balance. “At once” marks a constant over kT/h, about 10¹³ s⁻¹, where this theory fails and no spread is given. A reaction's rate is how fast an unreacted site is converted for good, if that were its only reaction. A product can fall back until its by-product leaves, or until a further step uses it up, which is assumed to take a second. Only the time that a site spends unreacted is counted, unless a reaction's note says otherwise, so a rate can exceed that step's. A layer's group that leaves as a molecule counts as lost only once it's in the gas. An H atom that splits off an arriving molecule on a metal is assumed not to return. The rate includes the wait for a molecule, so it can't exceed the collisions, and methods that all reach that limit may still differ on the barrier. Tunnelling, other conformers and a weakly bound molecule's free gliding are left out, so the spread isn't the whole error. These are single steps on an ideal face, and not rates of growth.", "celsius": [150, 250, 350], "pressures_Pa": {"precursor": 10, "inhibitor": 100, "co-reactant": 100}}, "surfaces": {"Ru(0001)": {"is": "bare Ru(0001)", "work_function_eV": {"r²SCAN+rVV10": 5.15}}, "TiO₂": {"is": "amorphous TiO₂ with 4.1 OH per nm²", "note": "This is one patch of 1.5 nm² of one glass, whose sites differ from each other and from other patches'. It has a hollow about 5 Å deep.", "slab's_band_edges_from_the_vacuum_eV": {"r²SCAN+rVV10": {"highest_filled": -7.82, "lowest_empty": -4.6}, "HSE06-D3(BJ)": {"highest_filled": -8.55, "lowest_empty": -4.15}}}}, "precursor_on_the_clean_surfaces": {"Ru(0001)": {"cell": "1.01 nm², 64 atoms before the gas, 3×3 k-points and 510 eV", "whole_molecule": {"held_by": "1 bond between its Ti and the face's Ru and 6 bonds between its Cl and the face's Ru", "shortest_distances_Å": {"its Ti to the face's Ru": 2.19, "its Cl to the face's Ru": 2.5}, "its_most_stretched_bond": "Ti–Cl, by 14%", "bader_charge_of_the_bound_molecule_e": -0.73, "binding_energy_eV": {"r²SCAN+rVV10": -3.53, "rev-vdW-DF2": -2.96, "optB88-vdW": -2.89, "spread": "0.64 eV (18%)"}, "vibrations": "calculated", "desorption": {"log10_prefactor_per_second_at_250_C": 17.2, "log10_rate_constant_per_second": {"r²SCAN+rVV10": [-23.6, -15.8, -10.5], "rev-vdW-DF2": [-16.8, -10.3, -5.9], "optB88-vdW": [-16.0, -9.7, -5.4], "spread": [7.6, 6.1, 5.1]}}}, "fastest_reaction_by_r²SCAN+rVV10_at_250_C": {"equation": "TiCl₄ → TiCl₃* + Cl*", "doubts": ["Some of these results are doubtful; see the notes after them."], "sort": "scission of its Ti–Cl bond", "lengths_at_its_top_Å": {"Ti–Cl, parting": 3.26}, "bader_charge_of_the_gas's_atoms_at_its_end_e": -0.66, "reaction_energy_eV": {"r²SCAN+rVV10": -3.55, "rev-vdW-DF2": -2.99, "optB88-vdW": -2.93, "spread": "0.62 eV (17%)"}, "vibrations": "calculated", "log10_prefactor_per_second_at_250_C": 12.8, "notes_on_the_results": {"doubts": ["By r²SCAN+rVV10 at 250 °C its product mostly falls back, so its rate rests on the assumed further step, and would be higher if that is quicker, as when its parts move apart on the metal or one of them desorbs.", "One of its bonds parts where no saddle was located, so its saddle is that of another stage."]}}}, "TiO₂": {"cell": "1.46 nm², 117 atoms before the gas, 1×1 k-points and 540 eV", "doubts": ["Some of these results are doubtful; see the notes after them."], "whole_molecule": {"held_by": "2 bonds between its Ti and the face's O and 1 bond between its Cl and the face's Ti", "shortest_distances_Å": {"its Ti to the face's O": 2.02, "its Cl to the face's Ti": 2.48}, "its_most_stretched_bond": "Ti–Cl, by 22%", "bader_charge_of_the_bound_molecule_e": -0.09, "binding_energy_eV": {"r²SCAN+rVV10": -1.56, "rev-vdW-DF2": -1.23, "optB88-vdW": -1.43, "HSE06-D3(BJ)": -1.8, "ωB97M-V": -1.59, "spread": "0.57 eV (37%)"}, "vibrations": "calculated", "desorption": {"log10_prefactor_per_second_at_250_C": 17.6, "log10_rate_constant_per_second": {"r²SCAN+rVV10": [0.4, 3.7, 6.0], "rev-vdW-DF2": [4.4, 7.0, 8.7], "optB88-vdW": [2.0, 5.0, 7.0], "HSE06-D3(BJ)": [-2.4, 1.4, 4.0], "ωB97M-V": [0.1, 3.5, 5.7], "spread": [6.8, 5.6, 4.7]}}}, "fastest_reaction_by_r²SCAN+rVV10_at_250_C": {"equation": "O–H* + TiCl₄ → O–TiCl₃* + HCl", "doubts": ["Some of these results are doubtful; see the notes after them."], "sort": "exchange of its Cl with the face's O–H", "lengths_at_its_top_Å": {"O–H, parting": 1.33, "H–Cl, forming": 1.46, "Ti–O, forming": 1.98}, "reaction_energy_with_the_by_product_in_the_gas_eV": {"r²SCAN+rVV10": -0.79, "rev-vdW-DF2": -0.64, "optB88-vdW": -0.76, "HSE06-D3(BJ)": -1.06, "ωB97M-V": -0.86, "spread": "0.42 eV (53%)"}, "desorption_barrier_of_the_by_product_eV": {"r²SCAN+rVV10": 0.48, "rev-vdW-DF2": 0.38, "optB88-vdW": 0.49, "HSE06-D3(BJ)": 0.46, "ωB97M-V": 0.47, "spread": "0.11 eV (23%)"}, "vibrations": "calculated", "log10_prefactor_per_second_at_250_C": 13.1, "notes_on_the_results": {"doubts": ["One of its bonds parts where no saddle was located, so its saddle is that of another stage."]}}, "other_reactions": [{"equation": "TiCl₄ → TiCl₃* + Cl*", "r²SCAN+rVV10": {"reaction_energy_eV": -1.22}, "notes_on_the_results": {"doubts": ["At 250 °C its product mostly falls back."]}}], "notes_on_the_results": {"doubts": ["The bound molecule has a bond far longer than in the gas (Ti–Cl, by 22%), so it's only loosely called whole."]}}}, "inhibitor_on_the_clean_surfaces": {"Ru(0001)": {"cell": "1.01 nm², 64 atoms before the gas, 3×3 k-points and 510 eV", "whole_molecule": {"held_by": "2 bonds between its S and the face's Ru", "shortest_distances_Å": {"its S to the face's Ru": 2.3}, "bader_charge_of_the_bound_molecule_e": -0.01, "binding_energy_eV": {"r²SCAN+rVV10": -2.08, "rev-vdW-DF2": -1.77, "optB88-vdW": -1.71, "spread": "0.37 eV (18%)"}, "vibrations": "calculated", "desorption": {"log10_prefactor_per_second_at_250_C": 18.3, "log10_rate_constant_per_second": {"r²SCAN+rVV10": [-5.8, -1.2, 1.9], "rev-vdW-DF2": [-2.1, 1.8, 4.5], "optB88-vdW": [-1.4, 2.4, 4.9], "spread": [4.4, 3.6, 3.0]}}}, "fastest_reaction_by_r²SCAN+rVV10_at_250_C": {"equation": "BuSH → SBu* + H*, by S–H scission", "sort": "scission of its S–H bond", "lengths_at_its_top_Å": {"S–H, parting": 1.4}, "bader_charge_of_the_gas's_atoms_at_its_end_e": -0.54, "reaction_energy_eV": {"r²SCAN+rVV10": -3.55, "rev-vdW-DF2": -3.14, "optB88-vdW": -3.02, "spread": "0.53 eV (15%)"}, "vibrations": "calculated", "log10_prefactor_per_second_at_250_C": 12.3}, "other_reactions": [{"equation": "BuSH → C₄H₉S* + H*, by C–H scission", "doubts": ["Some of these results are doubtful; see the notes after them."], "r²SCAN+rVV10": {"reaction_energy_eV": -2.51}, "notes_on_the_results": {"doubts": ["Its reaction energy is that of a lower form of the product, to which no way was calculated."]}}]}, "TiO₂": {"cell": "1.46 nm², 117 atoms before the gas, 1×1 k-points and 540 eV", "whole_molecule": {"held_by": "1 bond between its S and the face's Ti", "shortest_distances_Å": {"its S to the face's Ti": 2.7}, "bader_charge_of_the_bound_molecule_e": 0.12, "binding_energy_eV": {"r²SCAN+rVV10": -1.12, "rev-vdW-DF2": -0.98, "optB88-vdW": -1.23, "HSE06-D3(BJ)": -1.26, "ωB97M-V": -1.12, "spread": "0.28 eV (25%)"}, "vibrations": "calculated", "desorption": {"log10_prefactor_per_second_at_250_C": 17.6, "log10_rate_constant_per_second": {"r²SCAN+rVV10": [5.7, 8.0, 9.5], "rev-vdW-DF2": [7.3, 9.3, 10.6], "optB88-vdW": [4.4, 6.9, 8.6], "HSE06-D3(BJ)": [3.9, 6.6, 8.3], "ωB97M-V": [5.7, 8.0, 9.5], "spread": [3.4, 2.7, 2.3]}}}, "fastest_reaction_by_r²SCAN+rVV10_at_250_C": {"equation": "OH* + BuSH → SBu* + H₂O", "sort": "condensation of its S–H with the face's O–H group", "lengths_at_its_top_Å": {"S–H, parting": 1.69, "H–O, forming": 1.16, "Ti–S, forming": 2.51}, "desorption_barrier_of_the_by_product_eV": {"r²SCAN+rVV10": 0.74, "rev-vdW-DF2": 0.65, "optB88-vdW": 0.67, "HSE06-D3(BJ)": 0.68, "ωB97M-V": 0.65, "spread": "0.09 eV (12%)"}, "vibrations": "calculated", "log10_prefactor_per_second_at_250_C": 11.8}, "other_reactions": [{"equation": "BuSH → SBu* + H*, by S–H scission", "doubts": ["Some of these results are doubtful; see the notes after them."], "r²SCAN+rVV10": {"reaction_energy_eV": -0.82}, "notes_on_the_results": {"doubts": ["At 250 °C its product mostly falls back.", "Its product is only a shoulder just past the saddle, and no settled form of it was found."]}}]}}, "inhibitor_layers": {"Ru(0001)": {"form": "a layer of C₄H₉S from BuSH, held by S–Ru bonds (BuSH → C₄H₉S* + ½ H₂)", "molecules_in_the_cell": 9, "molecules_per_nm2": 5.7, "height_Å": 7.7, "bonds_to_the_face": {"S–Ru": {"for_each_molecule": 2.8, "mean_Å": 2.37}}, "share_of_the_face_hidden_from_above": 0.99, "widest_opening_from_above_Å": 0.2, "widest_opening_with_one_missing_Å": 2.3, "energy_of_adding_the_first_eV": {"r²SCAN+rVV10": -2.93, "rev-vdW-DF2": -2.64, "optB88-vdW": -2.6, "spread": "0.33 eV (11%)"}, "loss_by_heat": {"equation": "C₄H₉S* → C₄H₉* + S*", "doubts": ["Some of these results are doubtful; see the notes after them."], "reaction_energy_eV": {"r²SCAN+rVV10": 0.16, "rev-vdW-DF2": 0.11, "optB88-vdW": 0.09, "spread": "0.07 eV (44%)"}, "vibrations": "calculated and estimated", "log10_rate_of_crossing_its_top_per_molecule_per_second": {"r²SCAN+rVV10": [4.7, 6.3, 7.4], "rev-vdW-DF2": [5.4, 6.8, 7.8], "optB88-vdW": [5.0, 6.5, 7.6], "spread": [0.7, 0.5, 0.4]}, "notes_on_the_results": {"doubts": ["By r²SCAN+rVV10 at 250 °C its product mostly falls back, so its rate of crossing is an upper limit on its decomposing by this path.", "In C₄H₉S* → C₄H₉* + S* nothing was followed to the gas. Its products were reached by no joined path, and may still lie far above their lowest places. So the molecule may decompose nearly as fast as it crosses that top.", "Its reaction energy is that of a lower form of the product, to which no way was calculated.", "The layer is crowded, in that its weakest molecule gains 1.0 eV less than a lone one in r²SCAN+rVV10. Any one molecule's loss can relieve that, so a fast loss may only thin the layer.", "Some states of C₄H₉S* → C₄H₈ + SH* were found at another of the layer's molecules than its first path, so the atoms that are listed for those may be a bystander's."]}}, "loss_by_H₂O": {"equation": "C₄H₉S* + H₂O → BuSH + OH*", "doubts": ["Some of these results are doubtful; see the notes after them."], "note": "In r²SCAN+rVV10 its top is crossed far faster than this, and the rate is set by the escape of what leaves.", "reaction_energy_with_the_by_product_adsorbed_eV": {"r²SCAN+rVV10": 0.85, "rev-vdW-DF2": 0.96, "optB88-vdW": 0.89, "spread": "0.11 eV (13%)"}, "reaction_energy_with_the_by_product_in_the_gas_eV": {"r²SCAN+rVV10": 2.14, "rev-vdW-DF2": 2.06, "optB88-vdW": 2.19, "spread": "0.13 eV (6%)"}, "the_same_with_the_product_settled_to_a_lower_form_which_the_rates_do_not_use_eV": {"r²SCAN+rVV10": 1.51, "rev-vdW-DF2": 1.43, "optB88-vdW": 1.52, "spread": "0.09 eV (6%)"}, "vibrations": "calculated", "notes_on_the_results": {"doubts": ["A stretch of its way has no located saddle, and a higher one may lie there.", "The layer is crowded, in that its weakest molecule gains 1.0 eV less than a lone one in r²SCAN+rVV10. Any one molecule's loss can relieve that, so a fast loss may only thin the layer."]}}}, "TiO₂": {"form": "a layer of C₄H₉S from BuSH, held by S–Ti bonds, in place of some of the face's OH (BuSH + OH* → C₄H₉S* + H₂O)", "molecules_in_the_cell": 4, "molecules_per_nm2": 2.7, "bonds_to_the_face": {"S–Ti": {"for_each_molecule": 1.2, "mean_Å": 2.4}}, "share_of_the_face_hidden_from_above": 0.84, "widest_opening_from_above_Å": 2.0, "widest_opening_with_one_missing_Å": 4.2, "face's_protons_left_in_the_cell": {"O–H": 2}, "energy_of_adding_the_first_eV": {"r²SCAN+rVV10": -0.16, "rev-vdW-DF2": -0.13, "optB88-vdW": -0.3, "HSE06-D3(BJ)": -0.4, "ωB97M-V": -0.14, "spread": "0.27 eV (169%)"}, "loss_by_heat": {"equation": "C₄H₉S* + H* → BuSH", "doubts": ["Some of these results are doubtful; see the notes after them."], "reaction_energy_with_the_by_product_in_the_gas_eV": {"r²SCAN+rVV10": 0.76, "rev-vdW-DF2": 0.59, "optB88-vdW": 0.85, "HSE06-D3(BJ)": 0.9, "ωB97M-V": 0.78, "spread": "0.31 eV (41%)"}, "vibrations": "calculated", "log10_rate_per_molecule_per_second": {"r²SCAN+rVV10": [3.9, 5.6, 6.7], "rev-vdW-DF2": [4.8, 6.3, 7.3], "optB88-vdW": [3.4, 5.2, 6.4], "HSE06-D3(BJ)": [4.8, 6.1], "ωB97M-V": [1.3, 3.5, 5.0]}, "notes_on_the_results": {"doubts": ["A stretch of its way has no located saddle, and a higher one may lie there.", "The step C₄H₉S* + H* → BuSH uses up a cell's 2 remaining acidic H, so by itself it can take at most 2 of its 4 molecules, and only thins the layer.", "The layer is crowded, in that its weakest molecule gains 0.3 eV less than a lone one in r²SCAN+rVV10. Any one molecule's loss can relieve that, so a fast loss may only thin the layer."]}}, "loss_by_H₂O": {"equation": "C₄H₉S* + H₂O → BuSH + OH*", "doubts": ["Some of these results are doubtful; see the notes after them."], "reaction_energy_with_the_by_product_in_the_gas_eV": {"r²SCAN+rVV10": 0.15, "rev-vdW-DF2": 0.14, "optB88-vdW": 0.34, "HSE06-D3(BJ)": 0.35, "ωB97M-V": 0.17, "spread": "0.21 eV (140%)"}, "vibrations": "calculated", "notes_on_the_results": {"doubts": ["The layer is crowded, in that its weakest molecule gains 0.3 eV less than a lone one in r²SCAN+rVV10. Any one molecule's loss can relieve that, so a fast loss may only thin the layer."]}}, "notes_on_the_results": {"doubts": ["At 200 °C, with the inhibitor at 100 Pa and what it gives off at 0.1 Pa, this layer's free energy is about 0.5 eV a cell above that of a layer of 1 molecule, by r²SCAN+rVV10 and a lone molecule's thermal terms. So it would fill only with more of the inhibitor, or less of that gas."]}}}, "precursor_on_a_full_layer": {"Ru(0001)": {"note": "These take the layer as given, though r²SCAN+rVV10 doesn't show it to stay at 150 or 250 or 350 °C.", "not_searched": ["The products of scission of its Ti–Cl bond didn't keep their bonds as DFT relaxed them."], "whole_molecule": {"held_by": "no bond or hydrogen bond, going by distances", "height_of_its_Ti_above_the_undisturbed_layer's_highest_heavy_atom_Å": 3.0, "bader_charge_of_the_bound_molecule_e": -0.37, "binding_energy_eV": {"r²SCAN+rVV10": -0.66, "rev-vdW-DF2": -0.59, "optB88-vdW": -0.77, "spread": "0.18 eV (27%)"}, "vibrations": "estimated", "desorption": {"log10_prefactor_per_second_at_250_C": 16.2, "log10_rate_constant_per_second": {"r²SCAN+rVV10": [9.7, 11.0, 11.8], "rev-vdW-DF2": [10.5, 11.6, 12.3], "optB88-vdW": [8.4, 9.9, 10.9], "spread": [2.1, 1.7, 1.4]}}}}, "TiO₂": {"note": "These take the layer as given, though r²SCAN+rVV10 doesn't show it to stay at 150 or 250 or 350 °C.", "cell": "1.46 nm², with 165 atoms in the slab and its layer, 1×1 k-points and a cutoff of 540 eV", "not_searched": ["The clean face's reaction TiCl₄ → TiCl₃* + Cl* wasn't searched here."], "whole_molecule": {"held_by": "bonding of its Ti to the face's O, bonding of its Cl to the face's Ti and bonding of its Ti to an inhibitor's S", "shortest_distances_Å": {"its Ti to an inhibitor's S": 2.63, "its Cl to the face's Ti": 2.52, "its Ti to the face's O": 2.07}, "bader_charge_of_the_bound_molecule_e": -0.16, "binding_energy_eV": {"r²SCAN+rVV10": -1.59, "rev-vdW-DF2": -1.31, "optB88-vdW": -1.5, "HSE06-D3(BJ)": -1.85, "ωB97M-V": -1.7, "spread": "0.54 eV (34%)"}, "vibrations": "estimated", "desorption": {"log10_prefactor_per_second_at_250_C": 17.1, "log10_rate_constant_per_second": {"r²SCAN+rVV10": [-1.9, 1.7, 4.2], "rev-vdW-DF2": [1.4, 4.5, 6.5], "optB88-vdW": [-0.9, 2.6, 4.9], "HSE06-D3(BJ)": [-5.0, -0.8, 2.1], "ωB97M-V": [-3.3, 0.6, 3.3], "spread": [6.4, 5.3, 4.4]}}}, "other_reactions": [{"r²SCAN+rVV10": {"reaction_energy_with_the_by_product_in_the_gas_eV": 0.27}, "notes_on_the_results": {"doubts": ["It rises to its products, with no saddle."]}}]}}, "precursor_on_a_layer_with_one_molecule_missing": {"Ru(0001)": {"note": "These take the layer as given, though r²SCAN+rVV10 doesn't show it to stay at 150 or 250 or 350 °C.", "doubts": ["Some of these results are doubtful; see the notes after them."], "whole_molecule": {"held_by": "the charge that it has traded with the surface, with no bond or hydrogen bond, going by distances", "shortest_distances_Å": {"its Cl to an inhibitor's H": 2.67}, "height_of_its_Ti_above_the_undisturbed_layer's_highest_heavy_atom_Å": 0.6, "bader_charge_of_the_bound_molecule_e": -0.54, "binding_energy_eV": {"r²SCAN+rVV10": -1.08, "rev-vdW-DF2": -0.84, "optB88-vdW": -1.07, "spread": "0.24 eV (22%)"}, "vibrations": "estimated", "desorption": {"log10_prefactor_per_second_at_250_C": 16.2, "log10_rate_constant_per_second": {"r²SCAN+rVV10": [4.7, 6.9, 8.4], "rev-vdW-DF2": [7.5, 9.2, 10.3], "optB88-vdW": [4.8, 7.0, 8.4], "spread": [2.8, 2.3, 1.9]}}}, "notes_on_the_results": {"doubts": ["The whole precursor binds more strongly once it has entered between the inhibitors, which is listed as a reaction.", "The bound precursor is partly or wholly an ion, with no bond to the face or the layer. Such ions repel, so this binding holds only for about one to a cell, and doesn't show that they would fill the sites. No hybrid checked that transfer of charge, which semilocal functionals tend to overstate."]}}, "TiO₂": {"note": "These take the layer as given, though r²SCAN+rVV10 doesn't show it to stay at 150 or 250 or 350 °C.", "cell": "1.46 nm², with 153 atoms in the slab and its layer, 1×1 k-points and a cutoff of 540 eV", "not_searched": ["The clean face's reaction TiCl₄ → TiCl₃* + Cl* wasn't searched here."], "whole_molecule": {"held_by": "bonding of its Ti to the face's O, bonding of its Cl to the face's Ti and bonding of its Ti to an inhibitor's S", "shortest_distances_Å": {"its Ti to an inhibitor's S": 2.63, "its Cl to the face's Ti": 2.5, "its Ti to the face's O": 2.08}, "height_of_its_Ti_above_the_undisturbed_layer's_highest_heavy_atom_Å": -1.5, "bader_charge_of_the_bound_molecule_e": -0.15, "binding_energy_eV": {"r²SCAN+rVV10": -1.53, "rev-vdW-DF2": -1.26, "optB88-vdW": -1.44, "HSE06-D3(BJ)": -1.77, "spread": "0.51 eV (33%)"}, "vibrations": "estimated", "desorption": {"log10_prefactor_per_second_at_250_C": 17.1, "log10_rate_constant_per_second": {"r²SCAN+rVV10": [-1.3, 2.3, 4.6], "rev-vdW-DF2": [2.0, 4.9, 6.9], "optB88-vdW": [-0.2, 5.4], "HSE06-D3(BJ)": [-4.0, 0.0, 2.8]}}}, "fastest_reaction_by_r²SCAN+rVV10_at_250_C": {"doubts": ["Its way in between the inhibitors wasn't followed all the way from the gas, and may have a higher point.", "Some of these results are doubtful; see the notes after them."], "sort": "exchange of its Cl with the face's O–H", "lengths_at_its_top_Å": {"O–H, parting": 1.47, "H–Cl, forming": 1.4, "Ti–O, forming": 1.96}, "reaction_energy_with_the_by_product_in_the_gas_eV": {"r²SCAN+rVV10": -0.45, "rev-vdW-DF2": -0.31, "optB88-vdW": -0.43, "HSE06-D3(BJ)": -0.73, "spread": "0.42 eV (93%)"}, "desorption_barrier_of_the_by_product_eV": {"r²SCAN+rVV10": 0.17, "rev-vdW-DF2": 0.19, "optB88-vdW": 0.27, "HSE06-D3(BJ)": 0.15, "spread": "0.12 eV (71%)"}, "vibrations": "calculated and from the clean face and estimated", "log10_prefactor_per_second_at_250_C": 13.1, "notes_on_the_results": {"doubts": ["Its saddle wasn't followed down to the reactants and the products."]}}, "other_reactions": [{"doubts": ["Some of these results are doubtful; see the notes after them."], "r²SCAN+rVV10": {"reaction_energy_with_the_by_product_in_the_gas_eV": 0.24}, "notes_on_the_results": {"doubts": ["It rises to its products, with no saddle.", "Other bonds changed too, or an inhibitor was pushed up, and the energies include that."]}}]}}, "comparison": {"about": "These are calculated steps on ideal slabs, and no forecast of whether or where a film grows, even where the methods agree. A rule that we built on such steps called 22 of 50 published cases of selective deposition rightly (44%), where always saying “no selectivity” gets 25. What follows comes from the same states as the rates above. The precursor's uptake is how often an empty site gains it for at least a second. Where the bound molecule stays that long, every collision is assumed to count, less any that a calculated saddle before that state turns back. Otherwise it's the collisions times the chance of its likeliest reaction that leaves its central atom there. It has a range where a product can fall back or carry that atom off, or where the whole molecule, if it ignored its neighbours, would fill most sites but leaves within a second, as the further step that uses that state up takes a second or no time. Where r²SCAN+rVV10 has a by-product leave within that second, its calculated exit is the further step, and gives no range. By our own criterion the inhibitor stays where a lone molecule takes the layer's form within 100 s at 100 Pa, and then can't return to the gas within a second. A form that loses an H to a metal, or an acidic one to a bare metallic nitride's N or a metal's adsorbed O (whose hop to the metal is assumed), stays instead unless it's over 0.2 eV uphill in free energy, with that H adsorbed or gone as H₂ at 0.1 Pa, and always where we lack the H's energy. The layer is then taken to be complete, unless heat removes one of its molecules, or takes one over the top of a scission on a metal (other than a β hydrogen's), within a second, which may only thin it, and the precursor then has no rate. Nor has it where a form that wouldn't last crosses such a top, or loses one of two fragments other than H, sooner than it returns to the gas. Otherwise, where no form stays the surface is taken to be clean, though a few molecules may still break there, and where only another form does, whose layer wasn't calculated, the precursor has no rate. A layer is full by our own cut-off on what a further molecule gains, and a missing molecule's site is as it was before the inhibitor came. Further bonds, cross-links and reactions of a molecule's leftover ligands are left out, and only a few sorts of loss were searched. A form that has given off a by-product is assumed not to return, though on a hydroxylated oxide it might, by taking a neighbouring OH's proton.", "the_inhibitor's_fate": {"Ru(0001)": {"r²SCAN+rVV10": ["thins or decomposes", "thins or decomposes", "thins or decomposes"], "rev-vdW-DF2": ["thins or decomposes", "thins or decomposes", "thins or decomposes"], "optB88-vdW": ["thins or decomposes", "thins or decomposes", "thins or decomposes"]}, "TiO₂": {"r²SCAN+rVV10": ["is thinned by heat", "is thinned by heat", "is thinned by heat"], "rev-vdW-DF2": ["is thinned by heat", "is thinned by heat", "is thinned by heat"], "optB88-vdW": ["is thinned by heat", "is thinned by heat", "is thinned by heat"], "HSE06-D3(BJ)": ["is thinned by heat", "is thinned by heat", "is thinned by heat"], "ωB97M-V": ["is thinned by heat", "is thinned by heat", "is thinned by heat"]}}, "log10_of_the_precursor's_uptake_on_Ru(0001)_over_that_on_TiO₂": {"without the inhibitor": {"r²SCAN+rVV10": [0.0, 0.0, 0.0], "rev-vdW-DF2": [0.0, 0.0, 0.0], "optB88-vdW": [0.0, 0.0, 0.0], "spread": [0.0, 0.0, 0.0]}}, "at_250_C": {"the inhibitor": "By r²SCAN+rVV10, on Ru(0001) the inhibitor thins or decomposes, and on TiO₂ it is thinned by heat. On Ru(0001) heat breaks up a better-held molecule of the layer in very roughly 10^-6 s (C₄H₉S* → C₄H₉* + S*, +0.2 eV), though its fragments may rejoin. What that leaves can differ from the calculated gap. On TiO₂ heat removes a better-held molecule of the layer in very roughly 10^-6 s (C₄H₉S* + H* → BuSH, +0.8 eV), but that uses up the acidic H, and so only thins it. What that leaves can differ from the calculated gap. On TiO₂ H₂O removes a better-held molecule of the layer in about 10^-5 s (C₄H₉S* + H₂O → BuSH + OH*, +0.1 eV). What that leaves can differ from the calculated gap.", "without the inhibitor": "By r²SCAN+rVV10, on Ru(0001) the precursor binds by 3.5 eV and stays, and is assumed to be taken up at every collision, which is an upper limit, as any barrier on its way in is left out. On TiO₂ the precursor is taken up by reacting (O–H* + TiCl₄ → O–TiCl₃* + HCl), at about 10^4 s⁻¹. On TiO₂ part of that reaction's way has no calculated top, so the rate may be too high. Its calculated uptake is within tenfold on the two by all 3 methods. It's over 1 s⁻¹ on both by all 3 methods."}}, "run_times": {"about": "Measured hours of all the calculations that this pair draws on, most of which other records share. A card is a GPU.", "programs": ["dft", "dft", "PET-MAD-S 1.6.0", "dft-python", "simple-dftd3 1.7"], "r²SCAN+rVV10": {"core_hours": 2479.48}, "rev-vdW-DF2": {"core_hours": 293.15}, "optB88-vdW": {"core_hours": 341.13}, "HSE06-D3(BJ)": {"core_hours": 88.73, "card_hours": 0.21}, "ωB97M-V": {"core_hours": 236.5, "card_hours": 0.49}, "searches, and other runs": {"core_hours": 1001.86, "card_hours": 0.32}}}